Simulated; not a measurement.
{"formula": "HfNbCr", "space_group": "Imma", "property": "magnetic moments under pressure", "method": {"name": "r²SCAN, from cells of slightly less and more volume with the shape and atoms relaxed, at 0 K", "program": "dft", "known_error": "In our tests of r²SCAN on three strongly magnetic metals, the net moment's fall with pressure was within 12% of the measured one in two of them, but three times too small in YFe₂, and in 29 crystals whose d ln m/d ln V was 1 or more, another meta-GGA found no magnetic order in half, and typically differed by a factor of two in the rest."}, "notes": ["r²SCAN can give V, Cr or Mn moments that are too large, or that the real metal lacks, and may then make it far too soft. In one test, on ten metals in which a third or more of the atoms were of those elements and had at least 1 μB, three bulk moduli were 24 to 43% below the measured ones, and the rest within 18%.", "The values leave out spin–orbit coupling.", "The remaining notes are on the crystal's structure and ground state.", "r²SCAN puts the magnetic metals Cr, Fe and Co too low in energy beside many of their compounds, so one that has been made can seem unstable, most of all where that element is among its competing phases.", "r²SCAN can give a metal moments that are too large, or that the real one lacks, and can choose the wrong order."], "structure": {"cell": {"a": 5.303, "b": 5.42, "c": 7.487}, "sites": [["Hf", "4e", 0, 0.25, 0.6221], ["Nb", "4a", 0, 0, 0], ["Cr", "4c", 0.25, 0.25, 0.25]], "relaxed_in": "r²SCAN", "starting_structure": "a calculated one from the Alexandria database"}, "values": {"log_moment_slope_with_log_volume": 2.29, "hydrostatic_bulk_modulus_GPa": 125}, "ground_state": {"method": "r²SCAN", "program": "dft", "energy_above_hull_meV_per_atom": 77, "magnetic_order": "antiferromagnetic"}, "notes_on_the_results": {"notes": ["With 2% less and more volume (steps of 0.02 in ln V), and the shape and atoms relaxed, in the same magnetic order, the pressure changes by +2.59 and −2.40 GPa, which is a bulk modulus of 125 GPa. Each 1% of volume changes a by 0.34%, b by 0.22% and c by 0.43%.", "The integral of the spin density's size, which is 1.04 μB per atom, changes by −4.75% when squeezed and by +4.40% when stretched, so d ln m/d ln V is 2.29."]}, "run_times": {"this_property": ["r²SCAN relaxation in a fixed cell, 6 runs (12 atoms, 420 k-points, spin-polarised): from 43 s (1 step) to 1.8 min (3 steps) on 16 vCPUs (Intel Xeon), summing to 6.5 min."]}}